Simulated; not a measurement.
{"molecule": "ZrCl3(NSi2H6)", "what": "The cross section and rate for the ionisation of trichloro(disilylamido)zirconium by electrons, with its polarisability, in the gas", "formula": "H6Cl3NSi2Zr", "ligands": {"NSi2H6": "disilylamido"}, "about": "Each species is calculated as one molecule in vacuum, in its lowest form found. Molecules are chosen to fill series, and some have never been made.", "note": "ZrCl3(NSi2H6) has 1 further Zr–Si contact at a bonding distance (2.94 Å).", "series": ["The ions of MCl3(NSi2H6), in the gas", "The ions of ZrCl3X, in the gas"], "method": {"structure": "The lowest form found of the neutral, a singlet, from starts that the learned potential OrbMol-v2 proposed. It was relaxed in ωB97X-D3(BJ), in PySCF.", "cross_section": "The binary-encounter-Bethe (BEB) model of Kim and Rudd (Phys. Rev. A 50, 3954), a formula with no fitted constant, on the binding and kinetic energies of Hartree–Fock orbitals from PySCF 2.15.1. Those are in def2-TZVP. The level with the largest share (97%) of the orbital that ωB97X-D3(BJ)'s ion lacks is moved to ωB97M-V's vertical ionisation energy, as is any that lies above that, and the others keep Hartree–Fock's energies, which are often too deep. The rates depend strongly on those levels, so they're rougher than the peak. It's the total over all the ions that a collision gives, but leaves out excitation followed by autoionisation. Orbitals of like energies are listed together. Atoms beyond Ne have that basis uncontracted, and SBKJC core potentials, after Huo and Kim (Chem. Phys. Lett. 319, 576). Ionisation from those cores is left out.", "on_G₀W₀'s_levels": "The same sum, on ωB97X-D3(BJ)'s orbitals in that basis, with their binding energies from PySCF's G₀W₀ (density-fitted, by analytic continuation), and with no level moved. Each estimates a band of the photoelectron spectrum, without spin–orbit coupling, though beyond about 20 eV a real band often breaks up into satellites. Levels that DFT puts deeper than 40 eV only keep DFT's energies, and are marked so. A level's make-up is Löwdin's, in the free atoms' orbitals.", "dipole_and_polarisability": "ωB97M-V without its VV10 term, in PySCF, with all electrons in x2c-TZVPPall and diffuse functions. The polarisability is the electronic part alone, from the dipole in small static fields."}, "checks_against_measurements": ["On 1 measured peak cross section of a transition metal's compound, BEB on Hartree–Fock's levels is off by 0.30 Å² (2.0%), but that is too few to judge. BEB on G₀W₀'s levels is off by 9.7%.", "The rates, and the cross sections away from the peak, aren't checked.", "On 23 measured first photoelectron bands of transition metals' compounds (mostly closed shells), G₀W₀ is off by a mean of 0.25 eV (2.6%) and at most 0.7 eV, which passes the limit of 5% that was set beforehand. Their deeper levels aren't checked.", "On 16 measured polarisabilities (of hydrides, halides, three metallocenes and OsO4), ωB97M-V is off by a mean of 0.31 Å³ (3.6%), which passes the limit of 6% that was set beforehand, as do its trends. It had no case like this one, so this counts as unchecked."], "vertical_ionisation_energy_eV": {"ωB97M-V": 10.3, "PBE0-D3(BJ)": 9.99, "r²SCAN-D4": 9.78, "B2GP-PLYP-D3(BJ)": 10.33, "CCSD(T)": 10.43}, "Hartree–Fock_orbitals_[binding_eV,kinetic_eV,electrons]": [[11.6, 31.3, 2, "moved to the ionisation energy"], [12.5, 24.3, 4], [12.8, 23.0, 4], [13.3, 23.6, 2], [13.5, 21.0, 4], [13.8, 17.4, 2], [13.8, 22.8, 2], [14.2, 24.8, 4], [14.5, 26.0, 2], [15.2, 20.3, 2], [15.4, 26.7, 2], [15.9, 23.2, 2], [19.2, 16.0, 2], [21.1, 15.6, 2], [29.2, 16.5, 6], [30.6, 46.7, 2], [43.8, 40.3, 6], [71.1, 27.8, 2], [423.4, 601.9, 2]], "BEB_cross_section_Å²": {"12 eV": 0.214, "15 eV": 2.08, "20 eV": 7.56, "30 eV": 14.9, "50 eV": 20.6, "70 eV": 21.7, "100 eV": 20.9, "200 eV": 16.2, "500 eV": 9.35, "1000 eV": 5.62}, "its_peak": {"eV": 71, "Å²": 21.7}, "BEB_rate_coefficient_for_Maxwellian_electrons_m³_per_s": {"kT = 2 eV": {"value": 3e-16, "with_the_methods'_highest_and_lowest_ionisation_energies": [2.9e-16, 3.4e-16]}, "kT = 3 eV": {"value": 3.2e-15, "with_the_methods'_highest_and_lowest_ionisation_energies": [3.1e-15, 3.4e-15]}, "kT = 5 eV": {"value": 2.5e-14, "with_the_methods'_highest_and_lowest_ionisation_energies": [2.5e-14, 2.6e-14]}, "kT = 10 eV": {"value": 1.4e-13, "with_the_methods'_highest_and_lowest_ionisation_energies": [1.4e-13, 1.5e-13]}}, "on_G₀W₀'s_levels": {"G₀W₀_levels_[binding_eV,kinetic_eV,electrons,make-up]": [[10.7, 32.3, 2, "50% N 2p, 28% H 1s"], [11.6, 25.1, 4, "82% Cl 3p"], [12.0, 23.5, 4, "68% Cl 3p"], [12.3, 24.3, 2, "73% Cl 3p"], [12.6, 21.4, 4, "64% Cl 3p"], [13.0, 21.7, 6, "49% Cl 3p, 24% H 1s"], [13.2, 26.3, 4, "65% Cl 3p"], [14.1, 20.5, 2, "32% Si 3p, 29% N 2p"], [14.2, 26.7, 2, "39% N 2p, 23% H 1s"], [14.6, 22.2, 2, "30% H 1s, 28% Si 3p"], [17.7, 17.0, 2, "43% H 1s, 34% Si 3s"], [19.2, 15.2, 2, "39% Si 3s, 28% H 1s"], [24.4, 16.7, 6, "88% Cl 3s"], [25.7, 45.6, 2, "58% N 2s"], [38.4, 40.2, 6, "96% Zr 4p"], [62.5, 27.8, 2, "97% Zr 4s", "DFT's"], [392.3, 601.4, 2, "100% N 1s", "DFT's"]], "BEB_cross_section_Å²": {"12 eV": 0.224, "15 eV": 3.43, "20 eV": 9.73, "30 eV": 17.9, "50 eV": 23.8, "70 eV": 24.7, "100 eV": 23.5, "200 eV": 18.1, "500 eV": 10.3, "1000 eV": 6.18}, "its_peak": {"eV": 68, "Å²": 24.7}, "BEB_rate_coefficient_for_Maxwellian_electrons_m³_per_s": {"kT = 2 eV": 4.4e-16, "kT = 3 eV": 4.4e-15, "kT = 5 eV": 3.3e-14, "kT = 10 eV": 1.8e-13}, "agreement": "Its first level, at 10.71 eV, is 4% above ωB97M-V's vertical ionisation energy. Its peak is 14% above that on Hartree–Fock's levels, and its rate at kT = 3 eV is 39% above theirs."}, "in_ωB97M-V": {"dipole_moment_D": 2.63, "mean_polarisability_Å³": 20.9}, "atoms_in_ωB97X-D3(BJ)_Å": "Zr 0.000 0.000 0.000; Cl -1.162 -1.748 1.040; Cl -1.523 1.284 -1.207; Cl 1.181 1.409 1.451; Si 2.342 -1.642 -0.673; N 1.173 -0.667 -1.478; Si 1.109 -0.347 -3.185; H 1.878 -1.500 0.753; H 3.725 -1.123 -0.776; H 2.288 -3.074 -1.049; H 1.235 1.108 -3.438; H -0.167 -0.843 -3.753; H 2.246 -1.059 -3.829", "run_times": ["ωB97X-D3(BJ) relaxations of a neutral species, with its vibrations, and its single points in four functionals and with spin–orbit coupling, and its ions at that structure, its Hartree–Fock orbitals and its dipole in small fields, in PySCF (13 atoms): 1,313 s on 8 vCPUs (AMD EPYC).", "ωB97X-D3(BJ) single points of a neutral and its cation, with the neutral's Hartree–Fock orbitals and G0W0 levels, in PySCF (13 atoms): 279 s on 8 vCPUs (AMD EPYC)."]}